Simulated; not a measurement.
{"formula": "BaAuSi3", "space_group": "I4mm", "property": "relaxed structure and formation energy", "method": {"name": "r²SCAN", "program": "our DFT code", "known_error": "On alloys and other crystals with few anions or none in our tests, it missed measured formation enthalpies by 0.05 eV per atom and volumes by 1.5% on average. Its competing phases and elements may have used any of our builds. Put on one zero, their energies agreed within 0.13 meV per atom in nine of ten, but about one magnetic run in fifty ended in another state."}, "notes": ["A learned potential took the relaxation's first steps, and DFT finished it. No distortion of lower symmetry was looked for, except any that an order of spins or orbitals brings, so the crystal may be unstable against one.", "The values with spin–orbit coupling rest on a further run, with no atom moved. All the others leave it out. In our tests on six compounds, our DFT code and VASP differed by 0.01 eV per atom on average in the coupling's effect on the formation energy.", "The hull is built from a list of measured and predicted phases of these elements, in the same method. Most of those were relaxed by a learned potential and then loosely by DFT, which in a few left the potential's cell as it was.", "In our tests the cohesive energies of 22 transition metals missed by 0.4 eV per atom on average, and a compound carries its elements' errors in proportion.", "The states at the Fermi level are averaged over about 0.1 eV.", "A label such as Si1 counts that element's sites, in the structure's order.", "The formation energy is relative to bcc Ba, fcc Au and diamond Si.", "Our list of phases has no other structure of this formula, so none was compared."], "values": {"formation_energy_eV_per_atom": -0.383, "energy_above_hull_meV_per_atom": 65, "cohesive_energy_eV_per_atom": 4.28, "band_gap_eV": 0.0, "states_at_fermi_level_per_eV_per_atom": 0.23, "unenhanced_sommerfeld_coefficient_mJ_per_K2_per_mol_of_atoms": 0.55, "density_g_per_cm3": 6.74, "volume_Å3_per_atom": 20.64, "magnetic_order": "none", "formation_energy_with_spin_orbit_eV_per_atom": -0.403, "band_gap_with_spin_orbit_eV": 0.0, "states_at_fermi_level_with_spin_orbit_per_eV_per_atom": 0.23, "dimensions_of_bonding": 3, "is_polar": true, "nearest_neighbours_Å": {"Au–Si": 2.54, "Si–Si": 2.57, "Ba–Si": 3.34}, "neighbours": {"Ba": "12 Si (4 at 3.34 and 8 at 3.43 Å) and 5 Au (4 at 3.50 and 1 at 3.62 Å) [1 more Si at 3.81 Å]", "Au": "5 Si (4 at 2.54 and 1 at 2.66 Å) and 5 Ba (4 at 3.50 and 1 at 3.62 Å)", "Si1": "4 Si at 2.57 Å, 1 Au at 2.66 Å and 4 Ba at 3.43 Å [1 more Ba at 3.81 Å]", "Si2": "2 Au at 2.54 Å, 2 Si at 2.57 Å and 4 Ba (2 at 3.34 and 2 at 3.43 Å) [4 more Si at 3.20 Å]"}, "lowest_mixture_of_other_formulas": [{"formula": "Ba4Au3Si20", "space_group": "Pm-3n", "share_of_atoms": 0.609, "formation_energy_eV_per_atom": -0.325, "structure_is_from": "the Materials Project"}, {"formula": "Ba2AuSi3", "space_group": "Fddd", "share_of_atoms": 0.237, "formation_energy_eV_per_atom": -0.658, "structure_is_by_analogy": true}, {"formula": "BaAu3Si", "space_group": "P4/nmm", "share_of_atoms": 0.155, "formation_energy_eV_per_atom": -0.612, "structure_is_from": "OQMD"}], "energy_above_that_mixture_meV_per_atom": 65}, "structure": {"cell": {"a": 4.524, "c": 10.083}, "sites": [["Ba", "2a", 0, 0, 0], ["Au", "2a", 0, 0, 0.3589], ["Si", "2a", 0, 0, 0.6224], ["Si", "4b", 0, 0.5, 0.2438]], "relaxed_in": "r²SCAN", "before_relaxation": {"source": "a calculated one from the Open Quantum Materials Database", "space_group": "I4mm", "cell": {"a": 4.537, "c": 10.157}, "sites": [["Ba", "2a", 0, 0, 0], ["Au", "2a", 0, 0, 0.361], ["Si", "2a", 0, 0, 0.6234], ["Si", "4b", 0, 0.5, 0.2431]]}}, "notes_on_the_results": {"notes": ["The relaxed crystal is itself among the listed phases, one built by analogy.", "No moments survive from a start with parallel spins. The first, coarse run had moments, which died in the relaxation."]}, "run_times": {"relaxation_and_ground_state": ["The learned potential PET-MAD, first guess at the structure, which DFT may not use (5 atoms): 11 s on 4 vCPUs (AMD EPYC).", "Our DFT code, r²SCAN single point, 4 runs (5 atoms): from 7 s (400 k-points, light settings) to 10 s (400 k-points, spin-polarised, light settings) on 4 vCPUs, summing to 35 s.", "Our DFT code, r²SCAN relaxation, 2 runs (5 atoms, 400 k-points, spin-polarised, 4 steps): 23 to 26 s each on 4 vCPUs (Intel Xeon).", "Our DFT code, r²SCAN single point with band energies (5 atoms, 432 k-points, bands at 199 k-points): 21 s on 4 vCPUs (AMD EPYC).", "Our DFT code, r²SCAN single point with density of states (5 atoms, 243 k-points, 1,944-point k-mesh for the density of states): 17 s on 4 vCPUs (AMD EPYC).", "Our DFT code, r²SCAN+SOC single point with density of states (5 atoms, 243 k-points, 1,944-point k-mesh for the density of states): 16 s on 16 vCPUs (Intel Xeon).", "Together these used 13 vCPU-minutes."]}}